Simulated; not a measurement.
{"material": "amorphous SiO₂/largely crystalline HfO₂ with an oxide layer of 75% Al and 25% Sc", "family": "dipole layers between amorphous silica and largely crystalline hafnia", "design": {"dopant": "Sc", "codopant": "Al", "share": 75}, "added_cations_1e14_per_cm2": {"Al": 5.44, "Sc": 1.81}, "method": "Learned potentials made this structure. NEP89 quenched the two films, and PET-MAD relaxed them, and then, with every mass set to 25 u, melted the middle of the stack at 5000 K, held it at 3200 K for 4.5 ps, cooled it to 1400 K in 9 ps and then to 100 K, and relaxed it. r²SCAN at 500 eV (PAW, Γ point, dipole correction) then relaxed it for up to 12 steps, towards 0.12 eV/Å. Atoms tagged 0 stayed where the potentials put them, and those tagged 2 moved as one body. The undoped stacks' and crystalline oxides' values were calculated beforehand in the DFT code, with the same PAW files. A threshold shift is the vacuum step of a blank, which is the same stack with a layer of HfO₂, less this stack's.", "check_against_measurements": "This method missed its check: for six elements, differences between mean shifts were 0.32 V off, where 0.25 was allowed and predicting no change gives 0.44. That supports a large change's direction, and not its size. The other quantities are unchecked. Measured with Al alone, in other stacks: +40 mV for each 10¹⁴/cm² (Suarez-Segovia et al., IEEE Electron Device Letters), and +0.12 V for 0.56 nm of its oxide (Zheng et al., IEEE Transactions on Electron Devices, 2022). Measured with Sc alone, in other stacks: −0.05 V for a whole film of its oxide, with fixed charge taken out (Adachi et al., ECS Transactions 11(4), 157, 2007).", "limits": "There is no silicon channel, gate metal or fixed charge, and the layer was put at the interface by hand. The potentials have no explicit long-range electrostatics. PET-MAD's energies favour large dipoles more than r²SCAN's do, so it probably exaggerates differences between layers. The slab's free faces can set its gap. The melt's height is fixed by an assumed volume for each oxide, which the added thickness mostly repeats.", "note": "This is one small glass. Its step scatters from glass to glass by 0.6 to 1.2 V, depending on the layer, so only the mean of many is a prediction. A state's shares are as the DFT code divides it among the atoms, and another division would give other shares.", "zero_of_the_shifts": "The blank only adds HfO₂ to HfO₂, which should shift nothing, yet its vacuum step lies 0.26 ± 0.05 V from that of the stack with no layer, for an unknown cause. So the zero of these shifts is unsure by about that much, and those from the blank were mostly more negative than the measured ones.", "threshold_shift_of_all_cells_V": {"mean": 0.098, "standard_error": 0.076, "cells": 128, "mean_from_the_stack_with_no_layer": 0.363}, "r2SCAN": {"vacuum_step_hafnia_less_silica_eV": -1.787, "slab_gap_eV": 3.936, "highest_filled_state_shares": {"O": 0.96, "Si": 0.02, "Hf": 0.02, "Al": 0.01, "Sc": 0.0}, "lowest_empty_state_shares": {"O": 0.41, "Si": 0.0, "Hf": 0.58, "Al": 0.01, "Sc": 0.0}, "threshold_shift_V": 0.127, "largest_force_left_eV_per_angstrom": 0.114, "dopants": {"Al": {"effective_coordination_number": 4.12, "oxygen_bond_angstrom": 1.778, "share_of_its_oxygens_on_Si": 0.33, "share_of_its_oxygens_on_Hf": 0.71}, "Sc": {"effective_coordination_number": 4.09, "oxygen_bond_angstrom": 2.043, "share_of_its_oxygens_on_Si": 0.67, "share_of_its_oxygens_on_Hf": 0.22}}, "Si_O_Si_bridges": 41, "oxygens_on_one_Si": 14, "O_O_bonds": 0}, "structure_from_the_learned_potentials": {"cell_angstrom": [10.5, 10.5, 28.0], "elements": "O O O O O O Si O O O O Si O Si O O O O O O Si Si O O O Si O O Si Si O O Si O O O Si Si O O O Si O Si O Si O O O O O Si Si Si O O Si Si O Si O Si O Si O O O Si O O O Si O Hf Hf O O Hf O Hf Hf O O Hf O O Hf O O O O O Hf Hf Hf O O O O O O Hf O Hf O O O Hf O Hf O Hf Hf Hf O O Hf O O O O O O Hf O O O O O O O O Hf O O O Hf Hf O O Hf Hf O O O O O Al O Al O O Al Al O O Sc O O Al Sc O O Al", "tags": "01110010100100101010101110010100001011001011010001100111001001001101110112221122112222222111111122212222122211122111112121111222112112212122211111111111111111111111", "positions_angstrom": [[5.513, 0.102, 5.32], [9.706, 0.632, 9.585], [10.097, 6.324, 11.682], [5.977, 6.978, 10.289], [1.048, 9.253, 6.084], [4.401, 6.578, 8.208], [4.416, 3.53, 9.51], [0.268, 1.223, 5.279], [3.004, 6.327, 14.544], [9.171, 1.807, 7.265], [7.974, 6.078, 5.151], [4.647, 6.232, 14.294], [6.774, 4.021, 6.129], [9.333, 6.546, 7.893], [7.452, 1.798, 11.574], [2.059, 8.61, 8.397], [9.951, 8.533, 10.039], [5.366, 3.629, 8.211], [8.948, 6.402, 9.465], [2.837, 3.448, 8.771], [5.057, 7.722, 9.176], [8.251, 4.642, 5.929], [4.692, 4.773, 10.557], [8.2, 7.935, 11.932], [7.236, 4.307, 16.88], [6.03, 10.327, 8.334], [4.247, 4.987, 6.166], [6.341, 0.163, 9.871], [10.263, 1.562, 8.418], [2.372, 8.74, 9.958], [8.074, 7.434, 7.338], [4.642, 2.486, 5.912], [9.298, 1.867, 5.645], [9.106, 3.44, 5.208], [9.684, 10.298, 11.93], [2.879, 0.58, 5.819], [6.0, 1.24, 11.084], [1.136, 6.079, 11.185], [4.71, 0.629, 7.794], [7.489, 8.835, 5.224], [2.218, 1.024, 12.559], [4.408, 0.924, 6.204], [1.822, 7.566, 11.003], [1.434, 2.412, 12.532], [7.22, 0.104, 7.281], [5.711, 5.777, 11.395], [5.75, 8.758, 8.097], [9.016, 5.047, 7.319], [2.831, 7.26, 6.263], [1.871, 3.172, 11.166], [1.516, 10.025, 10.463], [1.318, 0.357, 6.199], [1.547, 7.996, 6.99], [1.527, 3.66, 9.683], [4.9, 6.387, 12.685], [1.24, 5.266, 9.818], [7.268, 7.373, 5.904], [4.265, 6.544, 6.586], [5.203, 0.617, 12.342], [5.257, 3.793, 6.598], [1.049, 0.831, 7.736], [5.852, 8.893, 15.46], [5.643, 7.14, 5.944], [7.098, 10.354, 5.669], [4.929, 2.265, 10.373], [3.974, 8.624, 10.039], [0.276, 7.023, 7.272], [10.38, 10.007, 10.515], [5.37, 7.328, 15.244], [0.229, 2.971, 9.052], [8.124, 0.929, 5.007], [9.118, 7.335, 10.781], [5.33, 4.828, 19.337], [0.35, 1.893, 22.562], [0.351, 7.148, 22.561], [5.603, 3.046, 22.984], [1.774, 6.65, 18.604], [3.747, 0.355, 13.663], [9.104, 8.297, 22.985], [9.102, 9.732, 21.457], [0.191, 9.924, 18.323], [7.059, 1.484, 16.614], [2.096, 8.295, 22.987], [7.35, 7.149, 22.566], [7.35, 0.643, 20.976], [3.85, 0.643, 20.974], [2.101, 4.482, 21.464], [5.601, 8.297, 22.993], [9.101, 5.855, 22.934], [4.643, 0.648, 18.171], [4.409, 7.68, 18.132], [10.419, 5.004, 14.328], [3.954, 2.487, 18.806], [8.83, 1.534, 15.726], [6.868, 0.57, 18.541], [6.276, 2.462, 18.998], [7.354, 3.37, 21.169], [3.851, 5.894, 20.979], [0.354, 5.886, 20.981], [9.866, 8.193, 18.639], [0.352, 3.36, 21.172], [3.85, 7.145, 22.565], [5.598, 0.605, 22.931], [2.1, 9.73, 21.456], [2.074, 0.76, 15.12], [0.351, 8.61, 21.162], [2.103, 5.853, 22.935], [5.602, 4.486, 21.46], [9.731, 5.746, 16.998], [10.384, 6.349, 18.878], [7.214, 6.565, 18.039], [5.6, 9.734, 21.461], [9.104, 4.484, 21.463], [3.485, 9.556, 17.736], [4.452, 9.747, 15.661], [1.691, 9.236, 16.846], [2.692, 2.536, 15.913], [6.615, 9.044, 16.921], [2.099, 3.042, 22.992], [2.39, 1.814, 17.743], [3.851, 3.368, 21.175], [8.745, 0.668, 13.975], [2.597, 4.189, 19.27], [5.925, 3.162, 15.603], [10.068, 0.027, 16.389], [9.1, 0.603, 22.929], [3.852, 8.617, 21.176], [0.35, 0.636, 20.977], [10.058, 2.894, 16.315], [8.858, 0.204, 18.814], [7.35, 5.896, 20.981], [7.107, 5.16, 12.002], [8.44, 4.872, 13.511], [9.101, 3.045, 22.989], [5.599, 5.855, 22.933], [6.012, 9.388, 19.36], [7.351, 1.899, 22.558], [3.545, 5.902, 18.932], [7.35, 8.617, 21.174], [2.099, 0.6, 22.928], [3.85, 1.895, 22.56], [7.189, 4.322, 18.847], [2.084, 9.772, 19.253], [7.967, 6.176, 14.833], [4.434, 2.011, 14.868], [10.289, 2.494, 12.532], [1.822, 4.429, 15.998], [0.061, 4.503, 16.046], [9.107, 4.692, 19.367], [8.942, 1.378, 12.367], [7.76, 3.251, 14.468], [1.852, 5.659, 12.534], [7.966, 5.934, 16.554], [0.95, 9.938, 15.401], [4.385, 3.37, 17.063], [0.389, 8.782, 14.176], [1.978, 7.766, 13.32], [3.333, 8.982, 13.278], [6.938, 9.236, 14.34], [6.205, 7.999, 18.267], [8.706, 9.102, 13.488], [2.06, 3.242, 13.811], [5.206, 4.778, 14.743], [1.788, 4.947, 14.178]]}, "structure_after_r2SCAN": {"cell_angstrom": [10.5, 10.5, 28.0], "elements": "O O O O O O Si O O O O Si O Si O O O O O O Si Si O O O Si O O Si Si O O Si O O O Si Si O O O Si O Si O Si O O O O O Si Si Si O O Si Si O Si O Si O Si O O O Si O O O Si O Hf Hf O O Hf O Hf Hf O O Hf O O Hf O O O O O Hf Hf Hf O O O O O O Hf O Hf O O O Hf O Hf O Hf Hf Hf O O Hf O O O O O O Hf O O O O O O O O Hf O O O Hf Hf O O Hf Hf O O O O O Al O Al O O Al Al O O Sc O O Al Sc O O Al", "tags": "01110010100100101010101110010100001011001011010001100111001001001101110112221122112222222111111122212222122211122111112121111222112112212122211111111111111111111111", "positions_angstrom": [[5.513, 0.102, 5.32], [9.684, 0.643, 9.581], [10.052, 6.346, 11.651], [5.944, 6.987, 10.278], [1.048, 9.253, 6.084], [4.401, 6.578, 8.208], [4.395, 3.528, 9.49], [0.268, 1.223, 5.279], [2.854, 6.348, 14.499], [9.171, 1.807, 7.265], [7.974, 6.078, 5.151], [4.489, 6.234, 14.219], [6.774, 4.021, 6.129], [9.333, 6.546, 7.893], [7.372, 1.808, 11.557], [2.059, 8.61, 8.397], [9.883, 8.534, 10.005], [5.366, 3.629, 8.211], [8.916, 6.383, 9.452], [2.837, 3.448, 8.771], [5.035, 7.737, 9.168], [8.251, 4.642, 5.929], [4.616, 4.779, 10.532], [8.118, 7.912, 11.892], [7.003, 4.298, 16.777], [6.03, 10.327, 8.334], [4.247, 4.987, 6.166], [6.315, 0.152, 9.874], [10.263, 1.562, 8.418], [2.349, 8.741, 9.958], [8.074, 7.434, 7.338], [4.642, 2.486, 5.912], [9.298, 1.867, 5.645], [9.106, 3.44, 5.208], [9.61, 10.277, 11.899], [2.879, 0.58, 5.819], [5.933, 1.228, 11.069], [1.08, 6.076, 11.133], [4.71, 0.629, 7.794], [7.489, 8.835, 5.224], [2.153, 1.05, 12.464], [4.408, 0.924, 6.204], [1.771, 7.556, 10.963], [1.353, 2.425, 12.465], [7.22, 0.104, 7.281], [5.62, 5.79, 11.358], [5.75, 8.758, 8.097], [9.016, 5.047, 7.319], [2.831, 7.26, 6.263], [1.824, 3.218, 11.137], [1.464, 10.007, 10.458], [1.318, 0.357, 6.199], [1.547, 7.996, 6.99], [1.509, 3.679, 9.642], [4.781, 6.405, 12.626], [1.196, 5.279, 9.759], [7.268, 7.373, 5.904], [4.265, 6.544, 6.586], [5.126, 0.58, 12.31], [5.257, 3.793, 6.598], [1.049, 0.831, 7.736], [5.685, 8.884, 15.375], [5.643, 7.14, 5.944], [7.098, 10.354, 5.669], [4.88, 2.262, 10.363], [3.951, 8.628, 10.04], [0.276, 7.023, 7.272], [10.334, 9.994, 10.497], [5.231, 7.31, 15.177], [0.215, 2.979, 9.027], [8.124, 0.929, 5.007], [9.058, 7.333, 10.751], [5.009, 4.77, 19.212], [0.027, 1.861, 22.419], [0.028, 7.116, 22.417], [5.28, 3.014, 22.84], [1.482, 6.638, 18.536], [3.624, 0.325, 13.587], [8.781, 8.266, 22.842], [8.778, 9.701, 21.313], [-0.067, 9.941, 18.208], [6.833, 1.475, 16.495], [1.772, 8.263, 22.843], [7.027, 7.117, 22.422], [7.027, 0.612, 20.832], [3.526, 0.612, 20.83], [1.777, 4.45, 21.32], [5.278, 8.265, 22.85], [8.778, 5.823, 22.79], [4.379, 0.649, 18.021], [4.141, 7.63, 17.993], [10.279, 5.016, 14.248], [3.697, 2.473, 18.689], [8.617, 1.564, 15.642], [6.583, 0.538, 18.397], [6.012, 2.44, 18.85], [7.031, 3.338, 21.026], [3.527, 5.863, 20.835], [0.03, 5.854, 20.838], [9.596, 8.201, 18.486], [0.029, 3.329, 21.028], [3.527, 7.114, 22.422], [5.274, 0.574, 22.787], [1.776, 9.699, 21.312], [1.888, 0.736, 15.007], [0.027, 8.578, 21.019], [1.78, 5.821, 22.792], [5.279, 4.454, 21.316], [9.505, 5.742, 16.888], [10.092, 6.36, 18.765], [6.948, 6.541, 17.929], [5.277, 9.702, 21.318], [8.781, 4.452, 21.319], [3.247, 9.528, 17.648], [4.281, 9.727, 15.549], [1.473, 9.227, 16.744], [2.482, 2.52, 15.811], [6.408, 9.048, 16.855], [1.775, 3.011, 22.848], [2.133, 1.814, 17.642], [3.528, 3.337, 21.031], [8.635, 0.679, 13.907], [2.286, 4.16, 19.142], [5.714, 3.142, 15.5], [9.862, 0.05, 16.292], [8.776, 0.571, 22.786], [3.528, 8.585, 21.033], [0.027, 0.604, 20.834], [9.87, 2.905, 16.226], [8.575, 0.193, 18.687], [7.026, 5.864, 20.838], [7.002, 5.153, 11.947], [8.313, 4.857, 13.441], [8.778, 3.013, 22.845], [5.276, 5.823, 22.79], [5.663, 9.361, 19.227], [7.028, 1.868, 22.415], [3.25, 5.84, 18.76], [7.026, 8.585, 21.031], [1.776, 0.569, 22.784], [3.526, 1.864, 22.416], [6.891, 4.327, 18.733], [1.816, 9.746, 19.139], [7.79, 6.156, 14.739], [4.242, 1.984, 14.786], [10.213, 2.478, 12.444], [1.64, 4.45, 15.945], [-0.12, 4.51, 15.966], [8.801, 4.68, 19.239], [8.87, 1.366, 12.301], [7.598, 3.245, 14.395], [1.771, 5.63, 12.483], [7.738, 5.916, 16.454], [0.744, 9.952, 15.314], [4.142, 3.371, 16.95], [0.189, 8.774, 14.116], [1.788, 7.754, 13.276], [3.142, 8.963, 13.196], [6.789, 9.242, 14.281], [5.926, 7.965, 18.15], [8.573, 9.105, 13.431], [1.912, 3.247, 13.774], [4.997, 4.76, 14.653], [1.648, 4.957, 14.132]]}, "run_times": ["melt and quench of 2 cells with the learned potential PET-MAD, 64 runs (164 atoms): 2,439 to 7,395 s each on 4 vCPUs (AMD EPYC, Intel Xeon).", "r²SCAN relaxation, 128 runs (164 atoms): 96 to 941 s each on 16 vCPUs (AMD EPYC, Intel Xeon).", "HSE06 single point, 4 runs (164 atoms): 360 to 808 s each on 16 vCPUs (AMD EPYC, Intel Xeon)."]}